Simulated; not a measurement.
{"formula": "Sc2WCo5B2", "space_group": "P4/mbm", "property": "plasma frequency and Fermi velocity", "method": {"name": "r²SCAN", "program": "The DFT code and BoltzTraP2 26.3.1", "known_error": "In our tests on 28 metals, its plasma frequencies missed the measured ones by 13% in the median and were mostly too high, most of all in the magnets Fe and FeSn, at 1.7 and 2.6 times the measured."}, "notes": ["BoltzTraP2 interpolated the bands from 250 irreducible k-points. The sums over the Fermi surface are at 300 K, without spin–orbit coupling. The plasma frequency is Drude's, unscreened. All electrons are taken to have one mean free path λ, which isn't calculated. Correlations that make electrons heavier are left out.", "These are the figures of the magnetic order that is given, and can change much with that order.", "The remaining notes are on the crystal's structure and ground state.", "r²SCAN puts the magnetic metals Cr, Fe and Co too low in energy beside many of their compounds, so one that has been made can seem unstable, most of all where that element is among its competing phases.", "r²SCAN can give a metal moments that are too large, or that the real one lacks, and can choose the wrong order."], "caution": "The crystal's structure or ground state is in some doubt; see the notes after the results.", "values": {"plasma_frequency_eV": 2.54, "rms_fermi_velocity_1e5_m_per_s": 2.94, "resistivity_times_mean_free_path_1e-16_ohm_m2": 24.3, "lowest_plasma_frequency_eV": 1.68, "highest_plasma_frequency_eV": 3.71, "resistivity_times_mean_free_path_along_best_axis_1e-16_ohm_m2": 12.2, "resistivity_times_mean_free_path_along_worst_axis_1e-16_ohm_m2": 48.1, "spin_polarisation_of_current_percent": 82}, "structure": {"cell": {"a": 8.886, "c": 2.917}, "sites": [["Sc", "4g", 0.1766, 0.6766, 0], ["W", "2a", 0, 0, 0], ["Co", "2c", 0, 0.5, 0.5], ["Co", "8j", 0.0675, 0.2242, 0.5], ["B", "4g", 0.3822, 0.8822, 0]], "relaxed_in": "r²SCAN", "starting_structure": "a calculated one from the Alexandria database"}, "ground_state": {"method": "r²SCAN", "program": "dft", "energy_above_hull_meV_per_atom": 27, "magnetic_order": "ferromagnetic", "kind_of_order_is_decided_in_this_method": false}, "notes_on_the_results": {"notes": ["The plasma frequency is 1.68 eV in the ab plane and 3.71 along c, with a root mean square of 2.54.", "The resistivity times λ is 48.1 × 10⁻¹⁶ Ω m² in the ab plane and 12.2 along c, with a harmonic mean of 24.3.", "The mean plasma frequency is 2.43 eV for the majority spin and 0.75 eV for the minority spin, which add in squares. In these sums the two spins have 0.29 and 0.04 states per eV and atom, with root-mean-square velocities of 3.00 and 2.51 × 10⁵ m/s. With one relaxation time, the current's spin polarisation is 82%, in favour of the majority spin.", "The remaining notes are on the crystal's structure and ground state.", "The magnetic order is undecided, since the lowest states are too close to rank with confidence."]}, "run_times": {"this_property": ["r²SCAN single point with band energies, 5 runs (20 atoms, 384 k-points, spin-polarised): from 44 s (bands at 50 k-points) to 2.6 min (bands at 320 k-points) on 16 vCPUs (Intel Xeon), summing to 7.8 min.", "BoltzTraP2, band interpolation and Boltzmann transport, 3 runs (20 atoms, 19 bands): from 4 s (250 irreducible k-points) to 6 s (112 irreducible k-points) on 4 vCPUs (AMD EPYC), summing to 15 s.", "Together these used 2.1 vCPU-hours."]}}